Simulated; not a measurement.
{"formula": "C34H32N4O8Zn2", "space_group": "P-1", "property": "spin–orbit splittings at the band edges", "method": {"name": "r²SCAN with spin–orbit coupling", "program": "dft", "known_error": "In our tests on 11 semiconductors with no atom heavier than tellurium, r²SCAN's split-off energies were typically 5% under the measured ones (in Carrier and Wei, arXiv:cond-mat/0403409), while its gaps are usually too narrow, and its spin splittings have had only one test against measurement (Sakano et al., arXiv:1205.3005)."}, "notes": ["The bands, and so the gap, were made self-consistent with spin–orbit coupling, with no atom moved.", "The crystal has an inversion, which with time reversal keeps every level twofold, so no band's spins are split.", "Coordinates of k are in the reciprocal axes of the conventional cell.", "The remaining notes are on the crystal's structure and ground state.", "The gap in r²SCAN+rVV10 is typically 20 to 30% too narrow, by our tests."], "structure": {"cell": {"a": 7.748, "b": 10.185, "c": 10.252, "alpha": 91.76, "beta": 107.42, "gamma": 106.31}, "sites": [["N", "2i", 0.1339, 0.0297, 0.1364], ["N", "2i", 0.2737, 0.8369, 0.5912], ["H", "2i", 0.0378, 0.8202, 0.0494], ["H", "2i", 0.0425, 0.8669, 0.8188], ["H", "2i", 0.0533, 0.9191, 0.5625], ["H", "2i", 0.1176, 0.893, 0.2886], ["H", "2i", 0.1103, 0.5234, 0.0902], ["H", "2i", 0.156, 0.0457, 0.875], ["H", "2i", 0.1787, 0.0718, 0.3442], ["H", "2i", 0.1801, 0.6699, 0.9123], ["H", "2i", 0.2274, 0.2764, 0.8969], ["H", "2i", 0.2711, 0.9139, 0.0565], ["H", "2i", 0.2787, 0.3267, 0.2297], ["H", "2i", 0.2648, 0.1618, 0.6405], ["H", "2i", 0.383, 0.794, 0.2882], ["H", "2i", 0.4655, 0.4297, 0.37], ["H", "2i", 0.4845, 0.2285, 0.081], ["H", "2i", 0.4915, 0.2299, 0.3736], ["Zn", "2i", 0.1003, 0.6426, 0.5214], ["C", "2i", 0.054, 0.9527, 0.8912], ["C", "2i", 0.128, 0.9217, 0.0371], ["C", "2i", 0.2008, 0.997, 0.277], ["C", "2i", 0.2049, 0.4616, 0.3529], ["C", "2i", 0.2067, 0.9442, 0.5959], ["C", "2i", 0.2482, 0.4333, 0.6996], ["C", "2i", 0.2554, 0.5654, 0.09], ["C", "2i", 0.2946, 0.6497, -0.0077], ["C", "2i", 0.3252, 0.0779, 0.6393], ["C", "2i", 0.3411, 0.4313, 0.2851], ["C", "2i", 0.3741, 0.3207, 0.9021], ["C", "2i", 0.3984, 0.5318, 0.1902], ["C", "2i", 0.4085, 0.0097, 0.3214], ["C", "2i", 0.4132, 0.4087, 0.8057], ["C", "2i", 0.4614, 0.8599, 0.6324], ["C", "2i", 0.4791, 0.8984, 0.3195], ["C", "2i", 0.4818, 0.7069, -0.0042], ["O", "2i", 0.0797, 0.359, 0.3688], ["O", "2i", 0.1039, 0.3294, 0.6461], ["O", "2i", 0.2322, 0.5856, 0.395], ["O", "2i", 0.2624, 0.5542, 0.6698]], "relaxed_in": "r²SCAN+rVV10", "starting_structure": "a measured one from the Crystallography Open Database"}, "values": {"r²SCAN_gap_without_the_coupling_eV": 3.16, "r²SCAN_gap_with_the_coupling_eV": 3.16, "valence_top_at": "near k = (0.5, 0.08, −0.08)", "conduction_bottom_at": "zone-boundary point k = (0, 0.5, 0)", "valence_spin_splitting_meV": 0, "valence_spin_splitting_coefficient_α_eV_Å": 0, "conduction_spin_splitting_meV": 0, "conduction_spin_splitting_coefficient_α_eV_Å": 0}, "ground_state": {"method": "r²SCAN+rVV10", "program": "dft", "energy_above_hull_meV_per_atom": 169, "magnetic_order": "none"}, "notes_on_the_results": {"notes": ["Without the coupling, neither edge is a threefold level that lies clear of the other bands, so no split-off energy is given."]}, "run_times": {"this_property": ["r²SCAN single point, 2 runs (80 atoms): 10 s (18 k-points) and 25 s (60 k-points) on 16 vCPUs (AMD EPYC).", "r²SCAN single point with band energies, 2 runs (80 atoms, 18 k-points): 31 s (bands at 51 k-points) and 44 s (bands at 94 k-points) on 16 vCPUs (AMD EPYC).", "r²SCAN+SOC single point with band energies (80 atoms, 18 k-points, with a search for the band edges over many further k-points): 47 s on 16 vCPUs (AMD EPYC).", "Together these used 42 vCPU-minutes."]}}